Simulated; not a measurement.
{"formula": "YAl3(BO3)4", "space_group": "R32", "property": "band gap's change with temperature", "method": {"name": "the non-adiabatic theory of Allen, Heine and Cardona, with r²SCAN's electrons and harmonic phonons from displaced atoms in a supercell, and a learned potential's thermal expansion", "program": "VASP 6.6.1, with our DFT code for the Born charges, the electronic permittivity and the expansion's effect on the gap; UPET 0.3.1 for the learned potentials; phonopy 4.13.0 to test the phonons; and our own scripts for the force constants, the longest polar waves, Fröhlich's estimate and the expansion", "known_error": "In our tests on tetrahedral group IV, III–V and II–VI semiconductors, 12 slopes near 300 K were typically 12% off measurement, mostly too gentle, and 15 zero-point shifts 40% off (most against the values in Miglio et al., arXiv:2011.12765), mostly too large in size, but other crystals may err far more: in LiH the method missed nearly all of the gap's measured fall from 0 to 300 K."}, "notes": ["Each shift, and each change of the cell, is from the static crystal, whose atoms are at rest. A band edge's shift is positive upward in energy. The edges' wave vectors are the ground state's, and a real or warm crystal may order its valleys otherwise. Excitons, spin–orbit coupling and the phonons' anharmonicity are left out.", "The thermal expansion is by the quasi-harmonic approximation to first order, in the learned potential PET-OMAD, on a structure that the potential relaxed and DFT didn't. Its strains are put on the cell that is given, and DFT gives their effect on the gap.", "Such potentials' expansions are typically 10 to 20% off measurement, and sometimes far more, and they often err on which axis expands more.", "The phonons were calculated in one supercell, of 80 atoms and with one wave vector for its electrons, and interpolated to a mesh of 12×12×12, with a correction for longer polar waves.", "A broadening of the levels by 20 meV leaves the polar phonons' part of the slope unsure by about 20%, and usually too steep.", "The interpolation has the atoms' dipoles but not their quadrupoles, which overstates the piezoelectric coupling to sound, and can steepen the gap's fall by a few hundredths of a meV/K.", "Fröhlich's binding, αħω, is what the field of the polar phonons alone would give a carrier at its band edge, and is only for comparison. Its mass is the square of the mean of √m over directions and over the edge's bands, a polar phonon's energy from the edge.", "A band edge's k is in the reciprocal vectors of the cell that is given.", "The gap at 300 K is the ground state's gap plus the shift, so it has that gap's error.", "The remaining notes are on the crystal's structure and ground state.", "The gap in r²SCAN is typically 20 to 30% too narrow, by our tests."], "caution": "Some of these results are doubtful; see the notes after them.", "values": {"slope_at_300_K_meV_per_K": -0.59, "zero_point_shift_meV": -1182, "shift_at_300_K_meV": -1282, "change_from_0_to_300_K_meV": -100, "band_gap_at_300_K_in_r²SCAN_eV": 4.81, "by_vibrations_at_a_fixed_lattice": {"slope_at_300_K_meV_per_K": -0.56, "zero_point_shift_meV": -1152, "shift_at_300_K_meV": -1250}, "by_thermal_expansion": {"slope_at_300_K_meV_per_K": -0.03, "zero_point_shift_meV": -30, "shift_at_300_K_meV": -32}, "valence_edge_at_a_fixed_lattice": {"at": "the zone-boundary point k = (0, 1, 0.5)", "slope_at_300_K_meV_per_K": 0.14, "zero_point_shift_meV": 684, "shift_at_300_K_meV": 716}, "conduction_edge_at_a_fixed_lattice": {"at": "a point near k = (0.03, 0, 0.56)", "slope_at_300_K_meV_per_K": -0.42, "zero_point_shift_meV": -468, "shift_at_300_K_meV": -534}, "frohlich_coupling": {"hole": 15, "electron": 6.5}, "frohlich_binding_meV": {"hole": 1095, "electron": 495}, "frohlich_mass_m_e": {"hole": 20, "electron": 4.1}, "mean_electronic_permittivity": 3.1, "mean_static_permittivity": 10.0, "mean_polar_phonon_meV": 74, "mean_phonon_meV": 73, "rms_displacement_along_one_axis_pm": {"B": {"0 K": 4.9, "300 K": 6.3}, "O": {"0 K": 5.2, "300 K": 7.1}, "Al": {"0 K": 4.2, "300 K": 5.8}, "Y": {"0 K": 3.7, "300 K": 7.1}}, "volume_change_in_a_learned_potential_percent": {"0 K": 0.89, "300 K": 1.07}, "axes_change_at_300_K_in_a_learned_potential_percent": {"a": 0.25, "c": 0.57}}, "measured": ["Measured: optical gap 7.5 eV (ultraviolet transmission cutoff).", "Measured: optical gap 7.29 eV (vacuum-ultraviolet transmission cutoff).", "Measured: static permittivity 11.7 (in the basal plane, 295 K, parallel-plate capacitor).", "Measured: static permittivity 11.1 (along c, 295 K, parallel-plate capacitor)."], "structure": {"cell": {"a": 9.286, "c": 7.225}, "sites": [["Y", "3a", 0, 0, 0], ["Al", "9d", 0.4442, 0, 0], ["B", "3b", 0, 0, 0.5], ["B", "9e", 0.557, 0, 0.5], ["O", "9e", 0.1488, 0, 0.5], ["O", "9e", 0.4087, 0, 0.5], ["O", "18f", 0.0331, 0.816, 0.1881]], "relaxed_in": "r²SCAN", "starting_structure": "a calculated one from the Materials Project"}, "ground_state": {"method": "r²SCAN", "program": "our DFT code", "energy_above_hull_meV_per_atom": 0, "band_gap_eV": 6.1, "magnetic_order": "none"}, "notes_on_the_results": {"notes": ["A second learned potential, PET-MAD, gives its own expansion, likewise of a structure that it relaxed, which moves the gap by −33 meV at 0 K and −37 meV at 300 K, with a slope of −0.038 meV/K.", "Halving that mesh moves the shifts at 0 and 300 K by 3 and 0 meV, and the slope by 0.01 meV/K.", "Another valley lies close to the valence edge, and may shift differently.", "A hole couples so strongly that it may well trap itself, which this theory leaves out.", "An electron couples so strongly that it may well trap itself, which this theory leaves out.", "In VASP's runs for the vibrations, the gap between the wave vectors of the ground state's edges is 6.10 eV before any shift."]}, "run_times": {"this_property": ["Our DFT code, r²SCAN single point (20 atoms, 4×4×4 k-mesh): 9 s on 4 vCPUs (AMD EPYC).", "Our DFT code, r²SCAN DFPT permittivity and Born charges with their ground state (20 atoms, 4×4×4 k-mesh, further k-points of its own for the field's response): 10 s on 16 vCPUs (AMD EPYC).", "The learned potential PET-OMAD, relaxation, and quasi-harmonic phonons in supercells (20-atom unit cell): 4.1 min on 4 vCPUs (AMD EPYC).", "Our DFT code, r²SCAN single point, 7 runs (20 atoms, 208 k-points): 15 to 17 s each on 4 vCPUs (AMD EPYC), summing to 1.9 min.", "Our DFT code, r²SCAN single point with band energies, 7 runs (20 atoms, 4×4×4 k-mesh, bands at 34 k-points): 13 to 15 s each on 4 vCPUs (AMD EPYC), summing to 1.7 min.", "The learned potential PET-MAD, relaxation, and quasi-harmonic phonons in supercells (20-atom unit cell): 6.3 min on 4 vCPUs (AMD EPYC).", "Our DFT code, r²SCAN single point with band energies, 3 runs (20 atoms, 4×4×4 k-mesh): from 9 s (bands at 1 k-point) to 12 s (bands at 18 k-points) on 4 vCPUs (AMD EPYC), summing to 32 s."]}}